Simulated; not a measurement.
{"formula": "MnZn3", "space_group": "P6_3/mmc", "property": "relaxed structure and formation energy", "method": {"name": "r²SCAN", "program": "dft", "known_error": "On magnetic metals in our tests, it missed measured formation enthalpies by 0.08 eV per atom and volumes by 2% on average. Its competing phases and elements may have used any of our builds. Put on one zero, their energies agreed within 0.13 meV per atom in nine of ten, but about one magnetic run in fifty ended in another state."}, "notes": ["The hull is built from a list of measured and predicted phases of these elements, in the same method. Most of those were relaxed by a learned potential and then loosely by DFT, which in a few left the potential's cell as it was.", "In our tests the cohesive energies of 22 transition metals missed by 0.4 eV per atom on average, and a compound carries its elements' errors in proportion.", "The states at the Fermi level are averaged over about 0.1 eV.", "The formation energy is relative to antiferromagnetic δ-Mn (lower in r²SCAN than its usual form) and hcp Zn.", "r²SCAN can give a metal moments that are too large, or that the real one lacks, and can choose the wrong order."], "structure": {"cell": {"a": 5.465, "c": 4.31}, "sites": [["Mn", "2c", "1/3", "2/3", 0.25], ["Zn", "6h", 0.833, 0.666, 0.25]], "relaxed_in": "r²SCAN", "before_relaxation": {"source": "a calculated one from the Alexandria database", "space_group": "Cmcm", "cell": {"a": 6.233, "b": 8.834, "c": 4.139}, "sites": [["Mn", "4c", 0, 0.1218, 0.25], ["Zn", "4c", 0, 0.6824, 0.25], ["Zn", "8g", 0.2199, 0.401, 0.25]]}}, "values": {"formation_energy_eV_per_atom": -0.098, "energy_above_hull_meV_per_atom": 0, "cohesive_energy_eV_per_atom": 2.01, "band_gap_eV": 0.0, "states_at_fermi_level_per_eV_per_atom": 0.39, "unenhanced_sommerfeld_coefficient_mJ_per_K2_per_mol_of_atoms": 0.91, "density_g_per_cm3": 7.48, "volume_Å3_per_atom": 13.94, "magnetic_order": "ferromagnetic", "kind_of_order_is_decided_in_this_method": true, "net_moment_μB_per_formula_unit": 3.56, "dimensions_of_bonding": 3, "is_polar": false, "nearest_neighbours_Å": {"Mn–Zn": 2.67}, "neighbours": {"Mn": "12 Zn (6 at 2.67 and 6 at 2.73 Å) [anticuboctahedron]", "Zn": "4 Mn (2 at 2.67 and 2 at 2.73 Å) and 8 Zn (4 at 2.67, 2 at 2.73 and 2 at 2.74 Å) [anticuboctahedron]"}, "shortest_distances_of_other_pairs_Å": {"Mn–Mn": 3.82}, "lowest_mixture_of_other_formulas": [{"formula": "MnZn5", "space_group": "Cmmm", "share_of_atoms": 0.5, "formation_energy_eV_per_atom": -0.056, "structure_is_from": "Alexandria"}, {"formula": "MnZn2", "space_group": "P6_3/mmc", "share_of_atoms": 0.5, "formation_energy_eV_per_atom": -0.105, "structure_is_by_analogy": true}], "energy_above_that_mixture_meV_per_atom": -18}, "measured": ["Measured on MnZn3 (Pm-3m): volume 14.38 Å³/atom (diffraction)."], "notes_on_the_results": {"notes": ["DFT reaches this structure both by itself and after a learned potential has taken the relaxation's first steps. No distortion of lower symmetry was looked for, except any that an order of spins or orbitals brings, so the crystal may be unstable against one.", "The crystal's relaxation began in space group Cmcm with 8 atoms in the primitive cell, and ended within 0.03 Å of the higher symmetry of space group P6_3/mmc.", "Another structure of this formula, a measured one (COD 1522570) in space group Pm-3m, lies 3 meV per atom below the crystal, which counts as a tie, and has nearly the same volume."]}, "run_times": {"relaxation_and_ground_state": ["The learned potential PET-OMat, first guess at the structure, which DFT may not use (8 atoms): 9 s on 4 vCPUs (AMD EPYC).", "r²SCAN single point, 21 runs (spin-polarised): from 15 s (8 atoms, 96 k-points) to 44 s (8 atoms, 441 k-points, light settings) on 4 vCPUs (Intel Xeon), summing to 9.7 min.", "r²SCAN single point, 26 runs (spin-polarised): from 7 s (16 atoms, 210 k-points, light settings) to 74 s (32 atoms, 192 k-points) on 16 vCPUs (Intel Xeon), summing to 7.6 min.", "r²SCAN relaxation, 20 runs (spin-polarised): from 13 s (8 atoms, 336 k-points, 2 steps) to 74 s (16 atoms, 160 k-points, 9 steps) on 16 vCPUs (Intel Xeon), summing to 11 min.", "r²SCAN relaxation (8 atoms, 120 k-points, spin-polarised, 5 steps): 32 s on 4 vCPUs (Intel Xeon).", "r²SCAN single point with band energies (8 atoms, 864 k-points, bands at 317 k-points, spin-polarised): 30 s on 16 vCPUs (Intel Xeon).", "Together these used 5.9 vCPU-hours."]}}